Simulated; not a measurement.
{"formula": "Ni4PtCu", "space_group": "Cmmm", "property": "magnetic ground state among collinear orders", "method": {"name": "r²SCAN", "program": "dft", "known_error": "On metals of V to Ni other than oxides and halides in our tests, it told rightly whether a magnet has a net moment or is an antiferromagnet in 82 of 96, made strong magnets' net moments 14% too large on average, and gave moments to 13 of 22 that have no magnetic order. Its competing phases and elements may have used any of our builds. Put on one zero, their energies agreed within 0.13 meV per atom in nine of ten, but about one magnetic run in fifty ended in another state."}, "notes": ["The moments are spins alone, and a site's is that within a sphere whose radius is about 0.4 of its atom's shortest bond.", "A label such as Ni1 counts that element's sites, in the structure's order.", "The values with spin–orbit coupling rest on a further run, with no atom moved and the spins started along c. All the others leave it out.", "Moments that are too large can reverse the polarisation's sign, as they do in iron.", "In our tests r²SCAN made most magnetic metals' net moments too large, a few by over half. A weak moment can be several times too large, and even a large one may not be real."], "caution": "Some of these results are doubtful; see the notes after them.", "structure": {"cell": {"a": 3.602, "b": 10.775, "c": 3.58}, "sites": [["Ni", "4i", 0, 0.3274, 0], ["Ni", "4j", 0, 0.1734, 0.5], ["Pt", "2a", 0, 0, 0], ["Cu", "2c", 0.5, 0, 0.5]], "relaxed_in": "r²SCAN", "starting_structure": "a calculated one from the Alexandria database"}, "values": {"magnetic_order": "ferromagnetic", "kind_of_order_is_decided_in_this_method": true, "net_moment_μB_per_formula_unit": 3.16, "magnetisation_T": 0.53, "site_moments_μB": {"Ni1": 0.8, "Ni2": 0.8, "Pt": 0.22, "Cu": 0.03}, "spin_polarisation_at_fermi_level_percent": -75, "with_spin_orbit": {"sizes_of_spin_moments_μB": {"Ni": 0.81, "Pt": 0.23}, "net_spin_moment_μB_per_formula_unit": 3.21}, "without_it_on_the_same_k_points": {"sizes_of_spin_moments_μB": {"Ni": 0.82, "Pt": 0.23}, "net_spin_moment_μB_per_formula_unit": 3.26}, "list_of_orders": [{"order": "parallel spins", "energy_meV_per_magnetic_atom": 0}, {"order": "spins opposed in none of the Ni2–Ni2 pairs at 2.44 Å, none of the Ni1–Ni2 pairs at 2.44 Å and all of the Ni1–Ni1 pairs at 3.72 Å (no moment on Pt)", "energy_meV_per_magnetic_atom": 13.1}, {"order": "spins opposed in half of the Ni2–Ni2 pairs at 2.44 Å, none of the Ni1–Ni2 pairs at 2.44 Å and none of the Ni1–Ni1 pairs at 3.72 Å (no moment on Pt)", "energy_meV_per_magnetic_atom": 64}, {"order": "spins opposed in all of the Ni2–Ni2 pairs at 2.44 Å, all of the Ni1–Ni2 pairs at 2.44 Å and none of the Ni1–Ni1 pairs at 3.72 Å (0.5 μB on Ni)", "energy_meV_per_magnetic_atom": 66}]}, "ground_state": {"method": "r²SCAN", "program": "dft", "energy_above_hull_meV_per_atom": 46}, "notes_on_the_results": {"notes": ["By their coarse meshes of k-points, the list's energies can be several meV off.", "The polarisation is averaged over about 0.1 eV, and is negative since it favours the minority spin.", "This is the lowest state found from 25 collinear starts. The list's distances and energies, per Ni, are from rougher runs with fewer k-points, on the structure relaxed from parallel spins. With the two compared states relaxed and with the full k-points, the best other state lies 12.2 meV per Ni higher. The list leaves out further states, from +68 up."]}}